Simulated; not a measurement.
{"formula": "MgNiF5", "space_group": "C2/c", "property": "band gap", "method": {"name": "HSE06, without phonons or spin–orbit coupling", "program": "dft", "known_error": "In our tests on 44 magnetic insulators of 3d metals, HSE06 missed the measured gap, mostly an edge of absorption, by 0.7 eV on average, and was usually too wide."}, "notes": ["Excitations within a partly filled d shell can absorb light far below this gap.", "Coordinates of k are in the reciprocal axes of the conventional cell.", "The remaining notes are on the crystal's structure and ground state.", "r²SCAN+U can choose the wrong magnetic order, or give one to a crystal that really has none."], "values": {"band_gap_eV": 3.36, "gap_type": "indirect", "valence_top_at": "zone-boundary point k = (0.5, 0.5, −0.5)", "conduction_bottom_at": "zone-boundary point k = (1, 0, 0)", "least_direct_gap_eV": 3.55, "least_direct_gap_at": "zone-boundary point k = (1, 0, −0.5)", "sizes_of_the_largest_moments_within_atomic_spheres_μB": {"Ni": 0.85}}, "structure": {"cell": {"a": 8.341, "b": 5.854, "c": 7.425, "beta": 117.35}, "sites": [["Mg", "4e", 0, 0.466, 0.25], ["Ni", "4a", 0, 0, 0], ["F", "4e", 0, 0.122, 0.25], ["F", "8f", 0.0264, 0.3012, 0.9585], ["F", "8f", 0.2389, 0.0382, 0.6348]], "relaxed_in": "r²SCAN+U (U = 2.4 eV on Ni)", "starting_structure": "a calculated one from the Materials Project"}, "ground_state": {"method": "r²SCAN+U", "program": "dft", "energy_above_hull_meV_per_atom": 43, "band_gap_eV": 1.5, "magnetic_order": "antiferromagnetic"}, "run_times": {"this_property": ["HSE06 single point with band energies (14 atoms, 48 k-points, bands at 3 k-points, spin-polarised): 57 s on 16 vCPUs (AMD EPYC)."]}}